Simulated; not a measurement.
{"step": "CH3NHCH* → CH3NHC* + H*", "face": "W(110)", "about": "Part of a network of reactions for the thermal atomic layer deposition of W on itself. The slab was cut from the crystal at rev-vdW-DF2's lattice (a = 3.172 Å), and is 6.7 Å thick, with its lowest 50% of atoms held. In rev-vdW-DF2's tests of this slab with Cl, CO and an adatom, a finer k-mesh than the energies' moved an energy of adsorption by up to 0.04 eV (2.1%), a wider cell (where the site was the same) by 0.010 eV (0.5%), and more held layers by 0.02 eV (0.8%), where the percentages are of those energies' mean size.", "method": "Plane-wave PAW DFT in our DFT code. rev-vdW-DF2 made the structures and vibrations, from starts that learned potentials proposed, and r²SCAN+rVV10, optB88-vdW and RPBE are single points on those structures. optB88-vdW is close kin to rev-vdW-DF2, so their agreement shows little, and RPBE has no dispersion, so it binds large fragments too weakly. A star marks what is adsorbed. Each fragment is alone in its cell on a clean face, where a film that grows is crowded and rough. Energies are electronic, with no zero-point energy unless they say so. The slab is W64, with its lowest 32 atoms held, in a cell of 1.14 nm² by 25 Å, with a dipole correction. Its k-mesh is 3×3 for structures and 3×3 for energies, which are extrapolated from a Gaussian smearing of 0.2 eV. Each energy had a search for lower electronic states. rev-vdW-DF2's also tested for a magnet, and the other methods have spin only where it found one. Wavenumbers are with the slab held still, so by the reduced mass the stretch of a bond to one of its atoms is too low, by up to about half where that atom is much the lighter. Reactants and products are each at their lowest found, and apart, from runs that aren't among those timed here. Atoms count as bonded within 1.22 times the sum of their covalent radii plus 0.1 Å, and hollows of different stacking aren't told apart.", "search": "The learned potential PET-MAD began 18 scans and 40 guesses with the bonds half made, and refined the lowest, which it also tried at 24 other places. Another learned potential climbed from 32 copies of the lowest tops. DFT tried 3 of the lowest paths, and a lower one may exist. Moves between sites and conformers are taken to be faster than the step. One calculator jumped between all these structures, which is the likely cause of any warning on its trajectory's energy.", "known_errors": ["Against 15 barriers of small molecules on Ru, Rh, Ir and NiAl, derived from measurements (three are those of functionals that match molecular beams, one of them RPBE), the mean absolute error was 0.41 eV (46% of the mean size) in rev-vdW-DF2, 0.50 (55%) in r²SCAN+rVV10, 0.35 (39%) in optB88-vdW and 0.16 (18%) in RPBE. On average rev-vdW-DF2 put the 7 from the gas 0.56 eV (77%) too low, the 5 splittings on the surface 0.29 eV (31%) too low and the 3 recombinations 0.28 eV (22%) too high. In rev-vdW-DF2, 29 differences between them of over 0.2 eV (0.87 on average) were 58% off, and 86% had the right sign. So rev-vdW-DF2 missed our pass mark (0.2 eV and 25%, with differences under 50% off and 85% right in sign). RPBE met it. Trends between faces are barely tested. No measured case had a halogen, a precursor or a large ligand, or was on Mo or a silicide.", "A random 162 steps were searched again on PET-MAD alone, about three times as hard and from another seed. In rev-vdW-DF2 its top was over 0.1 eV lower (about 14% of a typical barrier) in 24, and that much higher in 11. Only 10 of the lower ones were converged saddles that lead to the products, and those were at most 0.5 eV lower.", "As a test of the program alone, VASP made r²SCAN+rVV10 single points on the same structures for 1099 steps of smaller fragments without spin. Its barriers differed from our DFT code's by a mean 0.004 eV (0.6% of their mean size), and by at most 0.03."], "outcome": "The top is a saddle that was converged on DFT's forces, with a negative curvature along its mode. DFT relaxations from its two sides gave the structures before and after it. Those could stop at 0.05 eV/Å, so either may be a shelf and no true minimum.", "top_above_the_reactants_eV": {"rev-vdW-DF2": 0.27, "r²SCAN+rVV10": 0.26, "optB88-vdW": 0.3, "RPBE": 0.3, "range": "0.04 eV, 14% of their mean size (0.04 eV without RPBE)"}, "reaction_energy_eV": {"rev-vdW-DF2": -0.61, "r²SCAN+rVV10": -0.74, "optB88-vdW": -0.58, "RPBE": -0.61, "range": "0.16 eV, 25% of their mean size (0.16 eV without RPBE)", "signs": "agree"}, "rates": {"about": "By transition-state theory, at kT/h over the highest in free energy of the top and the two sides, with no tunnelling, diffusion or count of equivalent paths. Where two fragments meet, a constant is per site, and is to be multiplied by both coverages. The adsorbate's atoms vibrate harmonically on a rigid slab, with imaginary modes and those under 50 cm⁻¹ raised to that, which understates the entropy of what is loosely bound.", "°C": [200, 300, 400], "forward": {"rev-vdW-DF2_zero_point_change_to_the_top_eV": -0.11, "rev-vdW-DF2_prefactor_over_the_top_at_300_°C_per_s": "8.1e+12", "log10_rate_constant_per_s": {"rev-vdW-DF2": [11.2, 11.5, 11.8], "r²SCAN+rVV10": [11.2, 11.6, 11.8], "optB88-vdW": [10.8, 11.2, 11.5], "RPBE": [10.8, 11.2, 11.5], "range": [0.4, 0.4, 0.3], "range_without_RPBE": [0.4, 0.4, 0.3]}}, "backward": {"rev-vdW-DF2_zero_point_change_to_the_top_eV": -0.02, "rev-vdW-DF2_prefactor_over_the_top_at_300_°C_per_s": "7.8e+12", "log10_rate_constant_per_s": {"rev-vdW-DF2": [3.7, 5.4, 6.5], "r²SCAN+rVV10": [2.4, 4.3, 5.6], "optB88-vdW": [3.7, 5.3, 6.5], "RPBE": [3.4, 5.1, 6.3], "range": [1.3, 1.1, 0.9], "range_without_RPBE": [1.3, 1.1, 0.9]}}}, "in_rev-vdW-DF2": {"apart": {"CH3NHCH*": "C to 3 W; N to 1 W", "CH3NHC*": "C to 3 W; N to 1 W", "H*": "H to 3 W"}, "along_the_path": {"before": {"eV_against_the_top_on_the_structures_mesh": -0.27, "parting_C1–H2_Å": 1.16, "bonded": "C to 3 W; H to 1 W; N to 1 W"}, "top": {"eV_against_the_top_on_the_structures_mesh": 0.0, "parting_C1–H2_Å": 1.59, "bonded": "C to 3 W; H to 1 W; N to 1 W"}, "after": {"eV_against_the_top_on_the_structures_mesh": -0.86, "parting_C1–H2_Å": 2.87, "bonded": "C to 3 W; H to 2 W; N to 1 W"}}, "at_the_top": {"bonds_to_the_slab_Å": {"C1–W(s)": [2.07, 2.15, 2.25], "H2–W(s)": [1.79], "N3–W(s)": [2.27]}, "own_bonds_Å": {"C1–N3": 1.43, "N3–H4": 1.03, "N3–C5": 1.47, "C5–H6": 1.1, "C5–H7": 1.1, "C5–H8": 1.1}, "bader_charge_e": -0.91, "bader_charges_e": {"C1": -0.45, "H2": -0.18, "N3": -1.06, "H4": 0.38, "C5": 0.32, "H6": 0.01, "H7": 0.03, "H8": 0.04}, "work_function_eV": {"clean": 5.02, "with_it": 4.31}, "d_band_centre_of_the_bonded_atoms_when_clean_eV": 0.0, "largest_move_of_a_slab_atom_Å": 0.11, "wavenumbers_cm-1": "859i 110 131 185 260 310 397 468 564 603 813 958 1091 1108 1169 1375 1391 1410 1438 1713 2905 2977 3036 3326", "structure_Å": "C1 0.00 0.00 1.40; H2 -1.26 0.86 1.84; N3 -0.19 -1.13 2.25; H4 -1.11 -1.13 2.70; C5 0.87 -1.55 3.17; H6 1.84 -1.55 2.64; H7 0.94 -0.85 4.02; H8 0.66 -2.57 3.52; W(s) -0.44 -1.77 0.08; W(s) -1.44 0.87 0.06; W(s) 1.38 0.80 0.07"}}, "run_times": ["a search for a fragment's poses with the learned potential PET-MAD (72 atoms): 257 s on 16 vCPUs (AMD EPYC).", "a search for a step's saddles with the learned potential PET-MAD (72 atoms): 366 s on 16 vCPUs (AMD EPYC).", "rev-vdW-DF2 search for a saddle and its ends in our DFT code, with the learned potential PET-MAD choosing the steps (72 atoms): 2,302 s on 16 vCPUs (Intel Xeon).", "rev-vdW-DF2 relaxation of a slab in our DFT code (64 atoms): 78 s on 16 vCPUs (Intel Xeon).", "rev-vdW-DF2 single point on a slab in our DFT code, with a search for lower electronic states, 3 runs (64 to 72 atoms): 122 to 536 s each on 16 vCPUs (AMD EPYC, Intel Xeon).", "r²SCAN+rVV10 single point on a slab in our DFT code, with a search for lower electronic states, 2 runs (64 to 72 atoms): 151 to 343 s each on 16 vCPUs (AMD EPYC, Intel Xeon).", "optB88-vdW single point on a slab in our DFT code, with a search for lower electronic states, 2 runs (64 to 72 atoms): 45 to 59 s each on 16 vCPUs (AMD EPYC).", "RPBE single point on a slab in our DFT code, with a search for lower electronic states, 2 runs (64 to 72 atoms): 29 to 88 s each on 16 vCPUs (AMD EPYC, Intel Xeon).", "searches for saddles and their ends with a learned potential, and not DFT (72 atoms): 17 s on one shared H100.", "rev-vdW-DF2 force constants of an adsorbate by finite differences in our DFT code, 2 runs (72 atoms): 1,254 to 1,566 s each on 16 vCPUs (AMD EPYC, Intel Xeon)."]}